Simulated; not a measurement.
{"formula": "KCuZrF7", "space_group": "Cmcm", "property": "relaxed structure and formation energy", "method": {"name": "r²SCAN", "program": "dft", "known_error": "On oxides and halides in our tests, it missed measured formation enthalpies by 0.07 eV per atom and volumes by 1% on average. Its competing phases and elements may have used any of our builds. Put on one zero, their energies agreed within 0.13 meV per atom in nine of ten, but about one magnetic run in fifty ended in another state."}, "notes": ["A learned potential took the relaxation's first steps, and DFT finished it. No distortion of lower symmetry was looked for, except any that an order of spins or orbitals brings, so the crystal may be unstable against one.", "The hull is built from a list of measured and predicted phases of these elements, in the same method. Most of those were relaxed by a learned potential and then loosely by DFT, which in a few left the potential's cell as it was.", "In our tests the cohesive energies of 22 transition metals missed by 0.4 eV per atom on average, and a compound carries its elements' errors in proportion.", "A label such as F1 counts that element's sites, in the structure's order.", "The formation energy is relative to bcc K, fcc Cu, ω-Zr (lower in r²SCAN than its usual form) and F₂ molecules.", "Our list of phases has no other structure of this formula, so none was compared.", "r²SCAN can choose the wrong magnetic order, or give one to a crystal that really has none."], "caution": "Some of these results are doubtful; see the notes after them.", "values": {"formation_energy_eV_per_atom": -3.235, "energy_above_hull_meV_per_atom": 5, "cohesive_energy_eV_per_atom": 4.89, "band_gap_eV": 1.6, "gap_is_direct": true, "least_direct_gap_eV": 1.6, "density_g_per_cm3": 4.06, "volume_Å3_per_atom": 13.35, "magnetic_order": "antiferromagnetic", "kind_of_order_is_decided_in_this_method": true, "net_moment_μB_per_formula_unit": 0.0, "dimensions_of_bonding": 3, "is_polar": false, "nearest_neighbours_Å": {"Cu–F": 1.86, "Zr–F": 2.01, "K–F": 2.68}, "neighbours": {"K": "13 F at 2.68 to 3.45 Å [2 more F at 3.75 Å]", "Cu": "6 F (4 at 1.86 to 2.03 and 2 at 2.32 Å) [CuF₆ octahedron, uneven bonds, angles 78 to 103°]", "Zr": "8 F at 2.01 to 2.30 Å [distorted ZrF₈ triangular dodecahedron]", "F1": "2 Cu at 1.86 Å (180° apart)", "F2": "2 Cu at 1.93 Å (138° apart) and 2 K at 3.04 Å", "F3 and F4": "1 Cu at 1.87 to 2.03 Å, 1 Zr at 2.10 to 2.17 Å (Cu–F–Zr 105 to 107°) and 2 K at 2.78 to 3.00 Å", "F5": "2 Zr at 2.08 and 2.30 Å (114° apart) and 2 K at 2.74 Å", "F6": "2 Zr at 2.17 Å (115° apart) and 2 K at 3.18 and 3.45 Å", "F7": "1 Zr at 2.01 Å, 1 Cu at 2.32 Å (Zr–F–Cu 149°) and 1 K at 2.68 Å"}, "shortest_distances_of_other_pairs_Å": {"Cu–Zr": 3.26, "Cu–Cu": 3.6, "Zr–Zr": 3.65, "K–Cu": 3.82, "K–Zr": 3.9, "K–K": 3.98}, "lowest_mixture_of_other_formulas": [{"formula": "KZrF5", "space_group": "P-1", "share_of_atoms": 0.7, "formation_energy_eV_per_atom": -3.844, "structure_is_from": "the Materials Project"}, {"formula": "CuF2", "space_group": "P2_1/c", "share_of_atoms": 0.3, "formation_energy_eV_per_atom": -1.833, "structure_is_from": "the Materials Project"}], "energy_above_that_mixture_meV_per_atom": 5}, "measured": ["Measured at an unlisted temperature: a = 8.296 Å, b = 12.765 Å and c = 10.116 Å (Kraus and Müller, Zeitschrift für anorganische und allgemeine Chemie 626, 1929, 2000; COD 1526758). The relaxed volume is 0.3% smaller. In the measured cell, the relaxed fractional coordinates put every atom within 0.05 Å of its measured place.", "Measured: volume 13.39 Å³/atom (diffraction)."], "structure": {"cell": {"a": 8.335, "b": 12.734, "c": 10.064}, "sites": [["K", "8g", 0.2389, 0.1002, 0.25], ["Cu", "8f", 0, 0.1345, 0.5711], ["Zr", "8f", 0, 0.3656, 0.0686], ["F", "4a", 0, 0, 0], ["F", "4c", 0, 0.9204, 0.25], ["F", "8f", 0, 0.2041, 0.1098], ["F", "8f", 0, 0.2774, 0.6157], ["F", "8f", 0, 0.4747, 0.614], ["F", "8g", 0.1405, 0.3632, 0.25], ["F", "16h", 0.231, 0.3734, 0.0129]], "relaxed_in": "r²SCAN", "before_relaxation": {"source": "a measured one from the Crystallography Open Database", "space_group": "Cmcm", "cell": {"a": 8.296, "b": 12.765, "c": 10.116}, "sites": [["K", "8g", 0.2405, 0.1038, 0.25], ["Cu", "8f", 0, 0.1338, 0.5708], ["Zr", "8f", 0, 0.366, 0.0696], ["F", "4a", 0, 0, 0], ["F", "4c", 0, 0.9192, 0.25], ["F", "8f", 0, 0.2071, 0.1111], ["F", "8f", 0, 0.2776, 0.6127], ["F", "8f", 0, 0.4745, 0.6124], ["F", "8g", 0.1403, 0.3645, 0.25], ["F", "16h", 0.2325, 0.3721, 0.0149]]}}, "notes_on_the_results": {"notes": ["Through its 6 F, Cu shares an edge with 1 Zr, and corners with 2 Cu (Cu–F–Cu 138 to 180°) and 2 Zr. Through its 8 F, Zr shares edges with 1 Cu and 2 Zr, and corners with 2 Cu. That count leaves out K.", "The relaxed crystal is itself among the listed phases, one from the Materials Project, and the Materials Project or the COD lists a sample in its space group.", "The band gap is direct, at a point near k = (0.6, 0.07, 0). The conduction bands are as low at Γ, to within 0.01 eV. Here k is in the reciprocal axes of the conventional cell.", "Without a U, the gap in r²SCAN of a compound with moments on an open d shell can be several times too narrow."]}, "run_times": {"relaxation_and_ground_state": ["The learned potential PET-MAD, first guess at the structure, which DFT may not use (40 atoms): 28 s on 4 vCPUs (AMD EPYC).", "r²SCAN single point, 18 runs (spin-polarised): from 12 s (40 atoms, 3×3×3 k-mesh, light settings) to 59 s (40 atoms, 96 k-points) on 16 vCPUs, summing to 7.8 min.", "r²SCAN single point (40 atoms, 3×3×3 k-mesh, light settings): 20 s on 4 vCPUs (AMD EPYC).", "r²SCAN relaxation, 2 runs (40 atoms, 3×3×3 k-mesh, spin-polarised): 31 s (7 steps) and 38 s (5 steps) on 16 vCPUs (AMD EPYC).", "r²SCAN single point with band energies, 2 runs (40 atoms, 96 k-points, spin-polarised): 76 s (bands at 16 k-points) and 98 s (bands at 46 k-points) on 16 vCPUs (AMD EPYC).", "Together these used 3.2 vCPU-hours."]}}